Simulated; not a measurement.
{"film": "amorphous In–Ga–Zn oxide (In:Ga:Zn = 4:2:3)", "defect": "one added H", "method": "Plane-wave PAW DFT in VASP 6.6.1, with the potentials In_d, Ga_d_GW, Zn, O and H, at 450 eV, in a periodic amorphous cell of about 72 metal atoms, made self-consistent at the one k-point (¼, ¼, ¼). Each run begins with a rough one in PBEsol, which in a charged cell gives a BRMIX warning, as it starts from neutral atoms. Every run is a single point at a structure that r²SCAN relaxed in our DFT code, in a cell that a learned potential had quenched. A defect's structure is a minimum from a search about one site. It needn't be the lowest there, nor its charge the stable one. The cell has one defect for about 100 O, and a uniform background cancels any charge. Its O are matched to the perfect film's by the least movement, which also names any vacant site, and a distance from the defect is from the nearest of that site and its H. r²SCAN and LAK are meta-GGAs, and HSE06 is a screened hybrid. A shift is a core electron's binding energy, as XPS sees it, less its element's mean in the perfect cell. An initial-state shift has no hole, and is that of the depth of r²SCAN's 1s level, for the metals too. A shift with the hole comes from the cost in total energy of taking an electron from one atom's O 1s, In 3d, Ga 2p or Zn 2p shell and out of the cell, while the valence electrons relax, without spin, and the atoms and the other core electrons are held. That cost less the 1s level's depth is set against its mean over eight O, or two atoms of that metal, drawn at random from the perfect cell, and the difference is added to the initial-state shift. A defect's cell is aligned with the perfect one on the levels of the half of the atoms that lie furthest from the defect. The atoms described are any hydroxyl's O, the nearest metal to any H on metal and, where electrons are trapped, the nearby metal or pair of metals whose spheres gain most s electrons in r²SCAN. Beside an H, those must also match the metals that hold the electrons in our DFT code. If that leaves no O or no metal, the most changed one is added, which is that within 4 Å whose 1s level the defect moves most, up or down. In, Ga and Zn count as bonded to O within 2.65, 2.35 and 2.5 Å, and to H within 2.45, 2.2 and 2.25, and H to O within 1.3.", "film's_making": "The film is modelled by 6 cubic, periodic and stoichiometric cells of 168 atoms, with no surface and no hydrogen of their own. A learned potential cooled each from a melt, at 10 K/ps from 1,900 to 700 K, at no pressure. 2 more of this film's cells were dropped for beginning to crystallise. r²SCAN relaxed the cells to zero pressure, though a cube keeps a shear stress of about 1 GPa, and aged them: it put a vacancy (neutral, and +2) or a proton at each O, or a hydride beside each metal atom, relaxed, undid that and relaxed again, and kept any form that was over 0.04 eV lower with no O–O or metal–metal bond. A wider search can still find lower ones. A sputtered or ALD film isn't made so, and its structure may differ.", "known_errors": "An initial-state shift can have the wrong sign beside a defect: in our first 450 or so defects, r²SCAN's hole added 0.4 to 1.0 eV at a hydroxyl, and took 0.3 to 1.0 eV from a metal with trapped electrons, 0.2 ± 0.1 from a hydride's metal and 0.1 ± 0.2 from an O beside a vacancy. Beside a charged defect that was alone, with no free carriers, the shifts would be roughly 0.2 eV higher for each positive charge and lower for each negative one, which can be 100% of them, and that isn't added. The few drawn atoms leave the zero of the shifts with a hole unsure by about 0.04 eV, or 8% of a shift of 0.5 eV. In five defects' cells, a cutoff of 600 eV or four k-points moved r²SCAN's shifts by at most 0.01 eV, or 2% of their mean size. Between gases, such shifts were within about 5% of those of PySCF with all electrons, though each metal had only two or three gases. No larger cell was tried, and no second code has repeated a film.", "lab_check": "Against hydroxyls' measured O 1s shifts in eight crystalline hydroxides and oxyhydroxides, r²SCAN's were 14% (0.16 eV) off on average, mostly too small, which passes our bar of 25%. LAK's and HSE06's were 12% off. In amorphous InGaZnO₄, ZnGa₂O₄ and ZnAl₂O₄, seven separations of O 1s from a metal's line, less the same in that metal's own oxide, were 92% (0.23 eV) off in r²SCAN, which misses that bar, though the sources themselves scatter by 0.1 to 0.3 eV. The shifts of metal–metal bonds in GaSe and InSe had the right sign and were 33% too small, but are too few for a test. No shift at a vacancy or a hydride was checked.", "series": "XPS shifts: added H atoms in amorphous In–Ga–Zn oxide (In:Ga:Zn = 4:2:3)", "cell": {"name": "cell 1, site 121", "atoms_with_no_defect": "In32 Ga16 Zn24 O96", "side_Å": 12.83, "film's_density_g/cm³": 6.04}, "charge": "−1", "hydrogen_is": "H on metal", "atoms_within_4_Å_of_the_defect_or_described_below,_by_their_numbers_in_this_cell,_xyz_in_Å": "H 168: 0.00 0.00 0.00; Zn 66: 0.95 1.23 0.41; Zn 62: -1.30 1.29 -0.83; O 135: 0.09 0.75 -2.21; Ga 46: 0.28 -1.05 -2.25; O 158: 1.46 0.39 2.11; O 161: 0.03 -2.40 1.19; O 98: -0.92 2.42 0.75; O 92: -2.72 0.06 -0.41; O 121: 1.67 -1.91 -1.28; O 115: -1.38 -1.85 -1.90; In 29: -1.69 -2.73 0.05; O 96: -1.44 0.05 2.90; In 20: 0.29 -1.24 2.99; O 116: 1.90 2.73 -0.37; Ga 37: 3.26 -0.85 -1.16; O 124: 3.56 0.46 0.16; Zn 55: -2.87 -0.84 2.28; In 12: 1.72 -3.39 0.51; Ga 40: -3.16 -0.97 -1.99; In 6: -1.74 2.12 2.78; In 15: 3.31 -0.64 2.05", "about_this_form": ["This form came from a search for H on metal, which usually isn't the lowest at this charge: in r²SCAN a hydroxyl beside a metal–metal bond is often lower."], "atoms": [{"line": "O 1s of atom 135", "is": "the most changed O within 4 Å", "neighbours_(and_how_many_O_each_metal_has)": "Ga at 1.81 Å (4 O), Zn at 2.03 Å (4 O), In at 2.04 Å (6 O)", "from_the_defect_Å": 2.33, "in_the_perfect_film": "Ga at 1.84 Å (4 O), Zn at 2.04 Å (4 O), Zn at 2.18 Å (4 O), In at 2.28 Å (6 O)", "moved_from_there_Å": 0.54, "initial-state_shift_in_r²SCAN_eV": -0.38, "of_which_the_change_from_the_perfect_film_eV": -0.84, "shift_with_the_hole_eV": {"r²SCAN": -0.29, "LAK": -0.32, "HSE06": -0.31}}, {"line": "Zn 2p of atom 66", "is": "the nearest metal to an H on metal", "neighbours": "O at 1.94, 1.96 and 2.24 Å; H at 1.61 Å; nearest metal Zn at 2.57 Å", "from_the_defect_Å": 1.61, "in_the_perfect_film": "O at 1.92, 1.93, 2.10 and 2.18 Å; nearest metal Zn at 2.74 Å", "moved_from_there_Å": 0.23, "initial-state_shift_in_r²SCAN_eV": 0.3, "of_which_the_change_from_the_perfect_film_eV": -0.04, "shift_with_the_hole_eV": {"r²SCAN": 0.05, "LAK": 0.04, "HSE06": -0.02}}], "other_atoms_within_4_Å": {"columns": "the atom (and its neighbours), its distance from the defect in Å, its initial-state shift in r²SCAN, and the change in that from the perfect film, in eV", "rows": ["Zn 62 (4 O and 1 H, was 4 O) 2.01 -0.25 -0.26", "Ga 46 (4 O) 2.49 -0.10 -0.24", "O 158 (In2Zn2) 2.59 -0.28 -0.31", "O 161 (In3) 2.68 -0.12 -0.04", "O 98 (In2Zn2) 2.70 -0.09 -0.40", "O 92 (InGaZn) 2.75 -0.28 -0.25", "O 121 (In2Ga2) 2.85 0.37 0.00", "O 115 (InGa2Zn) 2.98 0.35 -0.08", "In 29 (5 O) 3.22 -0.09 0.02", "O 96 (In2Zn) 3.24 0.01 -0.09", "In 20 (6 O) 3.24 -0.12 -0.01", "O 116 (InGaZn) 3.35 -0.12 0.01", "Ga 37 (5 O) 3.56 0.30 0.03", "O 124 (InGa2) 3.60 0.11 0.00", "Zn 55 (3 O) 3.77 0.84 -0.01", "In 12 (5 O) 3.84 0.04 -0.03", "Ga 40 (6 O, was 5 O) 3.86 0.16 -0.10", "In 6 (6 O) 3.90 0.14 -0.12", "In 15 (5 O, was 6 O) 3.95 -0.02 -0.04"]}, "initial-state_shifts_in_r²SCAN_of_the_cell's_96_O": {"mean_change_from_the_perfect_film_of_the_10_within_4_Å_eV": -0.2, "greatest_eV": {"here": 0.69, "at_the_same_sites_in_the_perfect_film": 0.69}, "number_over_+0.8_eV": {"here": 0, "at_the_same_sites_in_the_perfect_film": 0}}, "rough_addition_to_the_shifts_beside_the_defect_if_it_were_alone,_with_no_background_or_free_carriers,_as_a_point_charge_in_the_film's_calculated_static_permittivity_eV": -0.2, "mean_seconds_for_one_hole_on_16_vCPUs,_with_the_last_two_starting_from_r²SCAN's_orbitals": {"the start in PBEsol": 223, "r²SCAN": 374, "LAK": 454, "HSE06": 2581}, "run_times": ["r²SCAN ground state, with core levels and field gradients, in VASP, 2 runs (168 to 169 atoms): 425 to 963 s each on 16 vCPUs (AMD EPYC, Intel Xeon).", "single points with a core hole in r²SCAN, then LAK, then HSE06, in VASP, 2 runs (169 atoms): 2,866 to 4,403 s each on 16 vCPUs (AMD EPYC, Intel Xeon).", "LAK ground state, with core levels and field gradients, in VASP (169 atoms): 964 s on 16 vCPUs (Intel Xeon).", "HSE06 ground state, with core levels and field gradients, in VASP (169 atoms): 3,073 s on 16 vCPUs (Intel Xeon)."]}